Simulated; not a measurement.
{"formula": "Cu2ZnSiSe4", "space_group": "I-42m", "property": "refractive index and optical absorption", "method": {"name": "r²SCAN by independent particles, moved to HSE06's gap, without excitons, local fields, phonons or spin–orbit coupling", "program": "dft", "known_error": "In our tests on 54 crystals with direct gaps over 1.2 eV, it missed the refractive index measured below the gap by 3% on average, while Abbe numbers were about a quarter too high, and absorption near the edge was often only half the measured."}, "notes": ["The onsets share the error of HSE06's gap. In our tests on 80 compounds of Cu or Ag, HSE06 missed the measured gap by 0.35 eV on average, and was usually too narrow.", "The remaining notes are on the crystal's structure and ground state.", "r²SCAN puts Cu's and Ag's filled d levels too high, so such a compound's gap is typically 0.6 to 1.1 eV too narrow, and can close."], "caution": "Some of these results are doubtful; see the notes after them.", "values": {"refractive_index_at_long_wavelengths": 2.74, "electronic_permittivity": 7.48, "refractive_index_at_589_nm": 3.03, "refractive_index_at_589_nm_by_polarisation": {"across c": 2.95, "along c": 3.19}, "birefringence_at_long_wavelengths": 0.091, "birefringence_at_589_nm": 0.245, "abbe_number": null, "onset_of_direct_absorption_at_1_per_μm_eV": 1.62, "onset_above_band_gap_eV": 0.05, "onset_of_direct_absorption_at_10_per_μm_eV": 2.65, "direct_absorption_at_589_nm_per_μm": 3.9, "efficiency_of_an_ideal_solar_cell_0.5_μm_thick_by_direct_absorption_percent": 28.0}, "structure": {"cell": {"a": 5.521, "c": 11.083}, "sites": [["Cu", "4d", 0, 0.5, 0.25], ["Zn", "2a", 0, 0, 0], ["Si", "2b", 0, 0, 0.5], ["Se", "8i", 0.2367, 0.2367, 0.3748]], "relaxed_in": "r²SCAN", "starting_structure": "a calculated one from the Materials Project"}, "ground_state": {"method": "r²SCAN", "program": "dft", "energy_above_hull_meV_per_atom": 6, "magnetic_order": "none"}, "notes_on_the_results": {"notes": ["Every transition is moved up by 0.77 eV, which makes the least direct gap 1.57 eV, as in HSE06. That is also its band gap.", "The transition across r²SCAN's least direct gap, at Γ, is allowed: its Kane energy 2|p|²/m is 2.84 eV, as a mean over polarisations (4.3 across c and 0.00 along c). That is summed over the 2 transitions within about 0.03 eV of the lowest.", "Some polarisation reaches 1 per μm at 1.59 eV, and at 1.89 eV all of them do, a spread of 0.30 eV. By axis, it is first reached at 1.59 eV across c and 1.89 eV along c.", "Up to 9 eV, the mean ε₂, smoothed, has peaks of 9.2 at 4.6 eV and 9.0 at 7.6 eV.", "Light of 589 nm lies above the direct gap, so the index there is the real part of a complex one, which we haven't tested and which can change fast with the wavelength. The mean index rises by 0.1557 from 656 to 486 nm, for an Abbe number of 13.0, which doesn't count, since the crystal absorbs at or near those wavelengths.", "Sunlight (AM1.5G) offers 26.6 mA/cm² above the band gap of 1.57 eV, of which a film 500 nm thick on a mirror, with no reflection at its front, absorbs 24.0. With only the radiative loss of a perfect absorber with that gap, a film's efficiency would be 28.0%.", "The remaining notes are on the crystal's structure and ground state.", "Another structure of this formula, one from the Materials Project in space group I-4, lies 6 meV per atom below the crystal."]}, "run_times": {"this_property": ["HSE06 single point with band energies (8 atoms, 5×5×5 k-mesh, bands at 3 k-points): 43 s on 16 vCPUs (AMD EPYC).", "r²SCAN single point with independent-particle optics, 2 runs (8 atoms, 200 k-points): 14 s (1 k-point for the optics, 12 empty bands) and 3.3 min (33 empty bands) on 4 vCPUs (AMD EPYC).", "Together these used 26 vCPU-minutes."]}}